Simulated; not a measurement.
{"material": "amorphous SiO₂/largely crystalline HfO₂ with an oxide layer of 50% Ge and 50% Tl", "family": "dipole layers between amorphous silica and largely crystalline hafnia", "design": {"dopant": "Tl", "codopant": "Ge", "share": 50}, "added_cations_1e14_per_cm2": {"Ge": 3.63, "Tl": 3.63}, "method": "Learned potentials made this structure. NEP89 quenched the two films, and PET-MAD relaxed them, and then, with every mass set to 25 u, melted the middle of the stack at 5000 K, held it at 3200 K for 4.5 ps, cooled it to 1400 K in 9 ps and then to 100 K, and relaxed it. r²SCAN at 500 eV (PAW, Γ point, dipole correction) then relaxed it for up to 12 steps, towards 0.12 eV/Å. Atoms tagged 0 stayed where the potentials put them, and those tagged 2 moved as one body. The undoped stacks' and crystalline oxides' values were calculated beforehand in the DFT code, with the same PAW files. A threshold shift is the vacuum step of a blank, which is the same stack with a layer of HfO₂, less this stack's.", "check_against_measurements": "This method missed its check: for six elements, differences between mean shifts were 0.32 V off, where 0.25 was allowed and predicting no change gives 0.44. That supports a large change's direction, and not its size. The other quantities are unchecked. No measured shift was compared for Ge. No measured shift was compared for Tl.", "limits": "There is no silicon channel, gate metal or fixed charge, and the layer was put at the interface by hand. The potentials have no explicit long-range electrostatics. PET-MAD's energies favour large dipoles more than r²SCAN's do, so it probably exaggerates differences between layers. The slab's free faces can set its gap. The melt's height is fixed by an assumed volume for each oxide, which the added thickness mostly repeats.", "note": "This is one small glass. Its step scatters from glass to glass by 0.6 to 1.2 V, depending on the layer, so only the mean of many is a prediction. A state's shares are as the DFT code divides it among the atoms, and another division would give other shares.", "zero_of_the_shifts": "The blank only adds HfO₂ to HfO₂, which should shift nothing, yet its vacuum step lies 0.26 ± 0.05 V from that of the stack with no layer, for an unknown cause. So the zero of these shifts is unsure by about that much, and those from the blank were mostly more negative than the measured ones.", "threshold_shift_of_all_cells_V": {"mean": -0.809, "standard_error": 0.084, "cells": 128, "mean_from_the_stack_with_no_layer": -0.544}, "r2SCAN": {"vacuum_step_hafnia_less_silica_eV": -0.965, "slab_gap_eV": 3.713, "highest_filled_state_shares": {"O": 0.75, "Si": 0.05, "Hf": 0.0, "Tl": 0.21, "Ge": 0.0}, "lowest_empty_state_shares": {"O": 0.49, "Si": 0.0, "Hf": 0.3, "Tl": 0.03, "Ge": 0.18}, "threshold_shift_V": -0.529, "largest_force_left_eV_per_angstrom": 0.109, "dopants": {"Ge": {"effective_coordination_number": 4.48, "oxygen_bond_angstrom": 1.81, "share_of_its_oxygens_on_Si": 0.11, "share_of_its_oxygens_on_Hf": 0.89}, "Tl": {"effective_coordination_number": 2.98, "oxygen_bond_angstrom": 2.554, "share_of_its_oxygens_on_Si": 0.43, "share_of_its_oxygens_on_Hf": 0.5}}, "Si_O_Si_bridges": 46, "oxygens_on_one_Si": 4, "O_O_bonds": 0}, "HSE06_on_that_structure": {"vacuum_step_hafnia_less_silica_eV": -1.029, "slab_gap_eV": 4.617}, "structure_from_the_learned_potentials": {"cell_angstrom": [10.5, 10.5, 29.0], "elements": "O Si Si O O Si Si O O Si O O Si O O O O O Si O O O O O O O O O Si O O Si O O O Si Si O O O Si O O O Si O O Si O O Si Si Si O Si O O O O Si O O Si Si Si O Si Si O O O O Hf Hf O Hf Hf O O O Hf Hf O O O O O O O O O O Hf O O O Hf Hf Hf O O O O O O Hf O Hf O O O O O O O O O Hf Hf Hf O O O Hf O O O Hf O O Hf Hf Hf O O Hf O O Hf O O Hf O Hf Tl Tl O O Ge O O Ge Ge O Tl O Ge Tl O O O O", "tags": "100010111110100100110000101010101110111100001000010111000110101000100110121112112212122212122221121221112221121211222221211111121211212222111122111111111111111111", "positions_angstrom": [[10.237, 0.036, 9.92], [2.773, 7.508, 6.012], [5.548, 6.995, 6.816], [3.584, 1.217, 7.757], [2.726, 0.909, 10.109], [3.217, 6.475, 8.522], [10.377, 4.93, 10.494], [2.828, 2.588, 12.108], [4.691, 9.765, 9.28], [4.896, 0.086, 13.197], [8.223, 2.55, 9.133], [2.497, 7.604, 7.611], [2.494, 1.045, 11.687], [8.548, 8.969, 5.854], [0.393, 4.509, 6.59], [10.272, 8.852, 12.021], [6.854, 7.806, 7.328], [10.115, 5.268, 8.954], [4.103, 0.707, 9.199], [4.92, 1.416, 14.045], [9.142, 8.653, 8.424], [6.147, 5.694, 6.054], [2.276, 0.732, 5.624], [8.913, 0.657, 7.391], [1.226, 4.058, 10.646], [10.33, 0.14, 5.247], [0.952, 0.75, 12.12], [8.212, 4.478, 7.298], [10.206, 10.4, 11.548], [4.796, 1.503, 5.474], [9.072, 4.161, 11.065], [2.027, 4.667, 6.544], [3.176, 6.716, 10.105], [8.774, 0.337, 12.127], [5.161, 1.925, 9.697], [0.05, 9.358, 8.845], [5.239, 3.524, 9.441], [3.476, 0.0, 12.434], [6.14, 10.468, 12.128], [2.051, 7.697, 12.141], [6.69, 4.342, 6.755], [7.545, 0.778, 5.131], [4.416, 7.71, 5.86], [2.776, 3.269, 6.134], [7.373, 0.702, 11.395], [5.593, 3.934, 7.897], [2.401, 5.958, 5.576], [9.656, 5.201, 7.406], [9.346, 6.672, 6.795], [7.308, 2.294, 11.611], [8.824, 0.057, 5.859], [2.734, 3.946, 11.245], [0.68, 7.755, 11.279], [0.856, 8.244, 9.736], [1.202, 10.078, 5.952], [2.55, 5.073, 8.032], [4.798, 6.534, 8.176], [10.496, 6.298, 11.334], [3.852, 4.07, 10.074], [6.364, 1.635, 5.888], [6.486, 4.246, 10.233], [6.475, 1.238, 7.47], [7.805, 3.35, 10.497], [3.366, 1.736, 6.241], [7.773, 1.135, 8.453], [0.888, 9.844, 7.542], [3.262, 6.721, 11.721], [8.456, 7.984, 7.12], [6.737, 3.186, 5.643], [2.991, 5.206, 12.244], [7.465, 0.247, 9.808], [1.851, 8.677, 5.358], [4.56, 3.029, 19.68], [4.621, 2.156, 23.444], [6.445, 1.053, 16.392], [8.107, 3.02, 19.797], [1.063, 3.354, 19.731], [2.87, 1.008, 23.868], [0.813, 5.09, 18.348], [2.949, 10.176, 16.388], [2.868, 10.074, 22.34], [6.373, 10.072, 22.338], [0.871, 10.232, 18.33], [4.621, 3.409, 21.862], [2.122, 7.836, 17.793], [6.373, 8.699, 23.808], [9.871, 8.698, 23.82], [8.132, 8.661, 21.857], [2.967, 9.791, 20.149], [2.869, 6.26, 23.869], [2.793, 2.333, 16.251], [4.621, 0.684, 22.053], [9.868, 4.818, 22.344], [8.12, 5.937, 22.049], [6.372, 1.007, 23.867], [2.695, 2.105, 19.641], [8.153, 8.42, 19.646], [4.62, 7.407, 23.44], [2.871, 5.882, 18.578], [1.113, 8.661, 21.857], [8.123, 3.411, 21.86], [9.768, 9.855, 20.148], [6.356, 9.791, 20.196], [6.41, 4.467, 20.215], [1.12, 0.688, 22.051], [2.867, 4.82, 22.347], [4.619, 5.934, 22.054], [2.471, 1.091, 17.775], [9.793, 4.595, 20.274], [6.372, 3.449, 23.815], [6.339, 1.998, 19.72], [8.123, 0.688, 22.048], [8.436, 1.351, 18.477], [4.589, 6.983, 18.174], [1.12, 3.41, 21.864], [2.866, 8.7, 23.808], [6.37, 6.259, 23.867], [8.123, 2.154, 23.442], [6.37, 4.821, 22.344], [3.697, 8.45, 16.727], [4.622, 8.659, 21.857], [8.307, 6.775, 18.3], [2.86, 7.243, 20.103], [6.479, 5.726, 18.584], [8.283, 4.382, 18.33], [9.996, 2.066, 20.28], [10.181, 7.314, 19.677], [8.122, 7.407, 23.44], [4.651, 4.459, 18.284], [9.866, 3.447, 23.818], [6.446, 0.438, 18.3], [4.793, 2.097, 15.87], [1.117, 7.408, 23.441], [2.809, 4.544, 20.161], [9.867, 6.255, 23.869], [9.871, 10.069, 22.342], [9.87, 1.004, 23.869], [1.118, 5.935, 22.053], [4.66, 8.431, 19.791], [5.045, 3.943, 15.184], [0.647, 2.17, 18.064], [1.325, 8.622, 19.661], [2.87, 3.449, 23.82], [1.12, 2.154, 23.446], [8.058, 9.536, 15.424], [6.244, 8.231, 10.115], [4.372, 7.038, 15.168], [7.781, 9.394, 18.0], [4.662, 5.391, 16.062], [6.417, 7.263, 19.925], [7.065, 7.237, 13.969], [9.673, 5.737, 18.876], [10.057, 0.804, 18.975], [5.062, 9.32, 14.222], [7.846, 5.058, 14.701], [4.664, 7.255, 12.299], [5.436, 7.631, 13.844], [1.226, 3.944, 15.476], [6.299, 5.78, 16.556], [2.977, 5.447, 16.536], [4.532, 1.618, 18.021], [4.923, 9.432, 17.999]]}, "structure_after_r2SCAN": {"cell_angstrom": [10.5, 10.5, 29.0], "elements": "O Si Si O O Si Si O O Si O O Si O O O O O Si O O O O O O O O O Si O O Si O O O Si Si O O O Si O O O Si O O Si O O Si Si Si O Si O O O O Si O O Si Si Si O Si Si O O O O Hf Hf O Hf Hf O O O Hf Hf O O O O O O O O O O Hf O O O Hf Hf Hf O O O O O O Hf O Hf O O O O O O O O O Hf Hf Hf O O O Hf O O O Hf O O Hf Hf Hf O O Hf O O Hf O O Hf O Hf Tl Tl O O Ge O O Ge Ge O Tl O Ge Tl O O O O", "tags": "100010111110100100110000101010101110111100001000010111000110101000100110121112112212122212122221121221112221121211222221211111121211212222111122111111111111111111", "positions_angstrom": [[10.288, 0.054, 9.91], [2.773, 7.508, 6.012], [5.548, 6.995, 6.816], [3.584, 1.217, 7.757], [2.821, 0.848, 10.165], [3.217, 6.475, 8.522], [10.375, 4.929, 10.496], [2.85, 2.616, 12.11], [4.766, 9.765, 9.219], [5.055, 0.172, 13.205], [8.218, 2.551, 9.123], [2.497, 7.604, 7.611], [2.572, 1.055, 11.732], [8.548, 8.969, 5.854], [0.393, 4.509, 6.59], [10.264, 8.866, 11.999], [6.854, 7.806, 7.328], [10.115, 5.268, 8.954], [4.149, 0.698, 9.186], [5.301, 1.548, 13.928], [9.142, 8.653, 8.424], [6.147, 5.694, 6.054], [2.276, 0.732, 5.624], [8.913, 0.657, 7.391], [1.246, 4.097, 10.664], [10.33, 0.14, 5.247], [1.029, 0.715, 12.132], [8.212, 4.478, 7.298], [10.261, 10.417, 11.538], [4.796, 1.503, 5.474], [9.089, 4.124, 11.06], [2.027, 4.667, 6.544], [3.183, 6.723, 10.104], [8.845, 0.412, 12.107], [5.188, 1.928, 9.682], [0.05, 9.358, 8.845], [5.248, 3.528, 9.442], [3.566, 0.101, 12.582], [6.203, 10.398, 12.061], [2.023, 7.689, 12.134], [6.69, 4.342, 6.755], [7.545, 0.778, 5.131], [4.416, 7.71, 5.86], [2.776, 3.269, 6.134], [7.427, 0.69, 11.373], [5.593, 3.934, 7.897], [2.401, 5.958, 5.576], [9.656, 5.201, 7.406], [9.346, 6.672, 6.795], [7.287, 2.276, 11.582], [8.824, 0.057, 5.859], [2.758, 3.976, 11.251], [0.656, 7.748, 11.271], [0.845, 8.227, 9.726], [1.202, 10.078, 5.952], [2.55, 5.073, 8.032], [4.798, 6.534, 8.176], [10.452, 6.301, 11.337], [3.856, 4.065, 10.059], [6.364, 1.635, 5.888], [6.496, 4.252, 10.227], [6.475, 1.238, 7.47], [7.805, 3.343, 10.493], [3.366, 1.736, 6.241], [7.773, 1.135, 8.453], [0.888, 9.844, 7.542], [3.276, 6.761, 11.727], [8.456, 7.984, 7.12], [6.737, 3.186, 5.643], [3.056, 5.234, 12.241], [7.513, 0.227, 9.793], [1.851, 8.677, 5.358], [5.341, 3.548, 19.58], [5.374, 2.706, 23.329], [7.098, 1.34, 16.269], [8.863, 3.555, 19.703], [1.81, 3.894, 19.644], [3.623, 1.557, 23.753], [1.535, 5.626, 18.246], [3.979, 10.794, 16.323], [3.621, 10.623, 22.226], [7.126, 10.621, 22.224], [1.573, 10.714, 18.189], [5.374, 3.958, 21.747], [2.934, 8.388, 17.618], [7.126, 9.249, 23.694], [10.624, 9.248, 23.705], [8.885, 9.21, 21.743], [3.708, 10.368, 19.954], [3.622, 6.81, 23.754], [3.45, 2.783, 16.362], [5.374, 1.234, 21.938], [10.621, 5.368, 22.23], [8.873, 6.486, 21.934], [7.125, 1.556, 23.752], [3.45, 2.665, 19.604], [8.924, 8.932, 19.545], [5.373, 7.956, 23.326], [3.58, 6.41, 18.444], [1.866, 9.21, 21.743], [8.876, 3.96, 21.746], [10.52, 10.403, 20.053], [7.108, 10.312, 20.093], [7.147, 5.007, 20.083], [1.873, 1.237, 21.937], [3.62, 5.369, 22.232], [5.372, 6.483, 21.94], [3.224, 1.527, 17.856], [10.538, 5.148, 20.174], [7.125, 3.998, 23.7], [7.113, 2.524, 19.672], [8.876, 1.237, 21.934], [9.174, 1.901, 18.357], [5.326, 7.446, 18.042], [1.872, 3.959, 21.75], [3.619, 9.249, 23.694], [7.123, 6.808, 23.753], [8.876, 2.704, 23.328], [7.123, 5.37, 22.229], [4.545, 8.939, 16.56], [5.375, 9.208, 21.743], [9.068, 7.309, 18.16], [3.591, 7.804, 19.983], [7.263, 6.234, 18.424], [9.054, 4.912, 18.226], [10.724, 2.599, 20.207], [10.933, 7.845, 19.557], [8.875, 7.956, 23.325], [5.469, 4.92, 18.116], [10.619, 3.996, 23.704], [7.199, 0.947, 18.255], [5.334, 2.216, 15.779], [1.87, 7.957, 23.327], [3.582, 5.098, 20.03], [10.62, 6.804, 23.755], [10.624, 10.618, 22.228], [10.623, 1.553, 23.755], [1.871, 6.485, 21.939], [5.424, 8.913, 19.672], [5.699, 4.102, 15.215], [1.386, 2.656, 18.04], [2.079, 9.148, 19.537], [3.623, 3.999, 23.705], [1.873, 2.703, 23.332], [8.725, 10.152, 15.415], [6.273, 8.191, 10.108], [4.942, 7.176, 15.215], [8.591, 9.937, 17.927], [5.341, 5.528, 16.147], [7.176, 7.783, 19.774], [7.286, 7.35, 13.415], [10.411, 6.26, 18.75], [10.783, 1.336, 18.88], [5.243, 9.401, 14.247], [8.35, 5.41, 14.405], [4.632, 7.384, 12.312], [5.683, 7.712, 13.706], [1.761, 4.285, 15.604], [7.003, 6.12, 16.416], [3.62, 5.64, 16.568], [5.308, 2.059, 18.029], [5.764, 9.859, 17.901]]}, "run_times": ["melt and quench of 2 cells with the learned potential PET-MAD, 64 runs (162 atoms): 2,270 to 5,699 s each on 4 vCPUs (AMD EPYC, Intel Xeon).", "r²SCAN relaxation, 128 runs (162 atoms): 89 to 699 s each on 16 vCPUs (AMD EPYC, Intel Xeon).", "HSE06 single point, 4 runs (162 atoms): 408 to 1,136 s each on 16 vCPUs (AMD EPYC, Intel Xeon)."]}